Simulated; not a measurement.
{"formula": "CaYFe2O6", "space_group": "Pmn2_1", "property": "magnetic ground state among collinear orders", "method": {"name": "r²SCAN+U (U = 2.5 eV on Fe)", "program": "dft", "known_error": "On oxides and halides with a U in our tests, it told rightly whether a magnet has a net moment or is an antiferromagnet in 158 of 184, missed measured ordered moments by 0.3 μB on average, and gave an order to 10 of 11 that really have none. Its competing phases and elements may have used any of our builds. Put on one zero, their energies agreed within 0.13 meV per atom in nine of ten, but about one magnetic run in fifty ended in another state."}, "notes": ["The moments are spins alone, and a site's is that within a sphere whose radius is about 0.4 of its atom's shortest bond.", "A label such as O1 counts that element's sites, in the structure's order.", "In our tests on oxides, the gap in r²SCAN with a U missed measured ones by 0.5 eV on average, and was about as often too wide as too narrow."], "caution": "Some of these results are doubtful; see the notes after them.", "structure": {"cell": {"a": 7.46, "b": 5.604, "c": 5.297}, "sites": [["Ca", "2a", 0, 0.1918, 0], ["Y", "2a", 0, 0.6742, 0.4674], ["Fe", "4b", 0.2495, 0.2397, 0.4827], ["O", "2a", 0, 0.2733, 0.572], ["O", "2a", 0, 0.7771, 0.8839], ["O", "4b", 0.1983, 0.9361, 0.2888], ["O", "4b", 0.2049, 0.4475, 0.1989]], "relaxed_in": "r²SCAN+U (U = 2.5 eV on Fe)", "starting_structure": "a guess, made by putting other elements into another crystal's structure, and relaxing or resizing it with learned potentials"}, "values": {"magnetic_order": "antiferromagnetic", "kind_of_order_is_decided_in_this_method": true, "net_moment_μB_per_formula_unit": 0.0, "site_moments_μB": {"Fe": [3.86, -3.86, 3.37, -3.37], "O1": [0.07, -0.07], "O2": [0.08, -0.08], "O3": [0.06, -0.06, 0.0]}, "list_of_orders": [{"order": "spins opposed in half of the Fe–Fe pairs at 3.78 Å, none at 3.87 Å and all at 5.52 Å", "energy_meV_per_magnetic_atom": -9.6}, {"order": "parallel spins", "energy_meV_per_magnetic_atom": 0}, {"order": "spins opposed in 1/4 of the Fe–Fe pairs at 3.78 Å, half at 3.87 Å and all at 5.52 Å", "energy_meV_per_magnetic_atom": 2.1}, {"order": "spins opposed in half of the Fe–Fe pairs at 3.78 Å, half at 3.87 Å and all at 5.52 Å", "energy_meV_per_magnetic_atom": 2.8}, {"order": "the ground state's order (spins opposed in half of the Fe–Fe pairs at 3.78 Å, all at 3.87 Å and none at 5.52 Å)", "energy_meV_per_magnetic_atom": 12.9}, {"order": "spins opposed in all of the Fe–Fe pairs at 3.78 Å, all at 3.87 Å and none at 5.52 Å", "energy_meV_per_magnetic_atom": 119}]}, "ground_state": {"method": "r²SCAN+U", "program": "dft", "energy_above_hull_meV_per_atom": 5}, "notes_on_the_results": {"notes": ["By their coarse meshes of k-points, the list's energies can be several meV off.", "Spins are parallel out to 3.73 Å, and opposed in all of the Fe–Fe pairs at 3.77 Å and in all at 3.94 Å. The spins form alternating (010) layers, 2.7 to 2.9 Å apart. The pairs that O bridges at over 140° are Fe–O–Fe at 3.73 Å (148 to 149°), all parallel; and Fe–O–Fe at 3.77 Å (145°) and 3.94 Å (153°), all opposed.", "This is the lowest state found from 15 collinear starts. The list's distances and energies, per Fe, are from rougher runs with fewer k-points, on the structure relaxed from parallel spins. With the two compared states relaxed and with the full k-points, this state lies 27 meV per Fe below parallel spins. The order that is lowest in the list ends 8.9 meV per Fe above this one. The list leaves out further states, from +3.8 up. In the list, the states at −9.6, 0, +2.1, +12.9 and +119 are metals.", "This order would keep the crystal's symmetry, but gains by a distortion that changes it, to which another order led.", "A distortion to a lower symmetry strains the crystal by up to 0.8% and shifts atoms by up to 0.07 Å, which is averaged out in the structure that is given. Before that averaging, half of Fe has 6 O at 1.86 to 2.21 Å and half has 6 O at 1.98 to 2.04 Å.", "The electrons with a U may settle in several states, and this is the lowest that a search found in this cell."]}}